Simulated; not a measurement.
{"material": "amorphous SiO₂/largely crystalline HfO₂ with an oxide layer of 50% Cs and 50% Hg", "family": "dipole layers between amorphous silica and largely crystalline hafnia", "design": {"dopant": "Hg", "codopant": "Cs", "share": 50}, "added_cations_1e14_per_cm2": {"Cs": 3.63, "Hg": 3.63}, "method": "Learned potentials made this structure. NEP89 quenched the two films, and PET-MAD relaxed them, and then, with every mass set to 25 u, melted the middle of the stack at 5000 K, held it at 3200 K for 4.5 ps, cooled it to 1400 K in 9 ps and then to 100 K, and relaxed it. r²SCAN at 500 eV (PAW, Γ point, dipole correction) then relaxed it for up to 12 steps, towards 0.12 eV/Å. Atoms tagged 0 stayed where the potentials put them, and those tagged 2 moved as one body. The undoped stacks' and crystalline oxides' values were calculated beforehand in the DFT code, with the same PAW files. A threshold shift is the vacuum step of a blank, which is the same stack with a layer of HfO₂, less this stack's.", "check_against_measurements": "This method missed its check: for six elements, differences between mean shifts were 0.32 V off, where 0.25 was allowed and predicting no change gives 0.44. That supports a large change's direction, and not its size. The other quantities are unchecked. No measured shift was compared for Cs. No measured shift was compared for Hg.", "limits": "There is no silicon channel, gate metal or fixed charge, and the layer was put at the interface by hand. The potentials have no explicit long-range electrostatics. PET-MAD's energies favour large dipoles more than r²SCAN's do, so it probably exaggerates differences between layers. The slab's free faces can set its gap. The melt's height is fixed by an assumed volume for each oxide, which the added thickness mostly repeats.", "note": "This is one small glass. Its step scatters from glass to glass by 0.6 to 1.2 V, depending on the layer, so only the mean of many is a prediction. A state's shares are as the DFT code divides it among the atoms, and another division would give other shares.", "zero_of_the_shifts": "The blank only adds HfO₂ to HfO₂, which should shift nothing, yet its vacuum step lies 0.26 ± 0.05 V from that of the stack with no layer, for an unknown cause. So the zero of these shifts is unsure by about that much, and those from the blank were mostly more negative than the measured ones.", "threshold_shift_of_all_cells_V": {"mean": -1.656, "standard_error": 0.107, "cells": 99, "mean_from_the_stack_with_no_layer": -1.392}, "r2SCAN": {"vacuum_step_hafnia_less_silica_eV": 1.69, "slab_gap_eV": 1.43, "highest_filled_state_shares": {"Si": 0.0, "O": 0.95, "Hf": 0.05, "Hg": 0.0, "Cs": 0.0}, "lowest_empty_state_shares": {"Si": 0.06, "O": 0.51, "Hf": 0.01, "Hg": 0.37, "Cs": 0.04}, "threshold_shift_V": -3.063, "largest_force_left_eV_per_angstrom": 0.115, "dopants": {"Cs": {"effective_coordination_number": 6.39, "oxygen_bond_angstrom": 3.169, "share_of_its_oxygens_on_Si": 0.55, "share_of_its_oxygens_on_Hf": 0.48}, "Hg": {"effective_coordination_number": 2.44, "oxygen_bond_angstrom": 2.098, "share_of_its_oxygens_on_Si": 0.44, "share_of_its_oxygens_on_Hf": 0.56}}, "Si_O_Si_bridges": 45, "oxygens_on_one_Si": 6, "O_O_bonds": 0}, "structure_from_the_learned_potentials": {"cell_angstrom": [10.5, 10.5, 30.0], "elements": "Si Si Si O Si O Si O O O O Si Si Si Si O O Si O Si Si O O Si O Si O O Si O O Si O Si O Si Si O Si Si Si O O O O O O O O Si O O O O Si O O O O O O O O O O O O O O O O O O Hf Hf O O O O O O O O O Hf O O O O O O O O Hf O O O Hf O Hf O O Hf O Hf Hf Hf O O O Hf O O Hf Hf O O Hf O O Hf Hf O O O Hf Hf O O Hf Hf O Hf O O O O Hf Hf O O Hf O O Hg O Cs O Hg O O Hg Cs Cs O O Cs Hg", "tags": "10111100011101110101110110100110100001000111000001010100100100000101011121111211211122212221211122121122112222222211222211212111121121211212122111111111111111", "positions_angstrom": [[3.0, 7.304, 11.392], [4.583, 10.281, 6.32], [5.409, 5.948, 11.178], [0.768, 0.282, 11.172], [10.366, 0.039, 13.908], [8.29, 4.104, 10.257], [7.96, 3.932, 8.706], [3.571, 0.845, 5.562], [2.392, 4.998, 7.824], [6.062, 3.604, 14.139], [5.99, 6.812, 9.918], [9.548, 7.923, 12.618], [2.43, 1.911, 6.079], [6.724, 3.794, 12.726], [4.7, 3.064, 10.717], [2.944, 0.424, 9.847], [4.439, 0.126, 7.923], [0.75, 5.59, 12.834], [9.932, 1.533, 7.578], [9.321, 3.878, 11.462], [9.849, 0.994, 11.289], [4.49, 7.03, 11.994], [4.771, 2.489, 9.1], [1.842, 9.898, 10.398], [4.6, 4.684, 10.588], [3.667, 1.329, 8.724], [3.092, 6.688, 9.907], [2.744, 3.464, 5.651], [8.448, 7.494, 6.877], [7.977, 7.96, 13.047], [6.126, 2.803, 11.537], [3.612, 7.319, 6.607], [1.93, 6.573, 12.316], [7.721, 10.218, 6.138], [0.664, 5.128, 5.958], [2.115, 6.365, 8.655], [6.062, 6.389, 8.345], [10.212, 2.559, 11.202], [2.249, 4.91, 6.199], [8.604, 1.15, 8.432], [9.87, 1.815, 5.974], [3.535, 2.404, 11.558], [0.921, 9.018, 9.392], [9.625, 7.877, 10.954], [9.361, 3.34, 5.637], [0.924, 1.578, 5.51], [7.606, 2.42, 8.247], [9.434, 7.773, 8.155], [8.337, 8.736, 5.836], [10.345, 7.79, 9.481], [4.711, 6.505, 7.485], [8.367, 3.702, 12.762], [7.852, 10.403, 7.751], [9.244, 0.643, 12.748], [9.651, 4.77, 6.38], [9.295, 4.494, 7.953], [0.651, 6.398, 9.32], [6.132, 10.405, 5.793], [3.072, 6.178, 5.551], [10.115, 6.597, 13.424], [4.128, 8.732, 6.021], [7.008, 7.414, 7.57], [8.808, 6.131, 6.046], [6.715, 4.896, 8.335], [2.352, 7.602, 7.616], [0.032, 9.042, 13.217], [8.712, 0.802, 5.395], [2.707, 8.895, 11.357], [2.51, 1.845, 7.706], [8.871, 0.716, 9.993], [6.5, 5.369, 12.213], [10.469, 4.982, 11.547], [8.646, 1.714, 24.532], [3.819, 6.897, 20.287], [9.027, 10.412, 20.312], [10.404, 8.174, 17.812], [9.83, 10.318, 15.41], [8.615, 3.465, 22.577], [9.8, 1.787, 20.958], [3.826, 2.648, 18.448], [0.961, 8.7, 24.605], [8.667, 0.189, 18.192], [9.906, 5.126, 20.812], [4.49, 5.169, 21.082], [4.77, 5.202, 23.062], [8.649, 8.706, 24.541], [8.613, 10.453, 22.585], [1.988, 7.376, 19.765], [5.89, 3.456, 22.765], [3.4, 1.707, 24.544], [8.618, 6.964, 22.576], [9.057, 3.042, 18.715], [0.645, 6.959, 22.776], [0.396, 2.308, 19.199], [7.326, 9.191, 20.43], [3.967, 4.235, 16.2], [3.401, 8.697, 24.532], [7.359, 6.955, 24.158], [1.199, 2.577, 17.392], [10.025, 5.21, 23.063], [1.237, 0.862, 13.87], [5.616, 7.068, 19.362], [7.354, 3.46, 24.158], [3.366, 6.936, 22.584], [7.23, 7.001, 20.479], [5.698, 10.466, 20.436], [10.026, 8.705, 23.074], [3.36, 10.459, 22.587], [3.361, 3.447, 22.578], [3.399, 5.193, 24.538], [10.026, 1.708, 23.07], [0.959, 1.708, 24.6], [0.956, 5.208, 24.596], [7.357, 10.457, 24.166], [3.737, 3.447, 20.38], [0.479, 0.317, 19.168], [0.638, 3.458, 22.779], [2.11, 10.454, 24.175], [6.21, 8.703, 24.589], [0.639, 10.455, 22.792], [7.161, 1.659, 18.161], [5.921, 3.761, 16.274], [6.204, 5.206, 24.587], [5.636, 0.282, 18.495], [8.646, 5.214, 24.528], [2.552, 4.083, 17.605], [0.089, 10.017, 17.314], [1.816, 3.268, 20.113], [8.523, 6.749, 19.075], [2.109, 6.95, 24.168], [0.067, 7.02, 19.519], [7.071, 5.053, 20.838], [4.769, 1.707, 23.067], [4.678, 1.708, 20.945], [6.207, 1.713, 24.591], [6.371, 1.844, 16.278], [2.054, 9.938, 16.85], [4.777, 8.701, 23.065], [8.442, 3.77, 20.555], [5.885, 10.457, 22.781], [6.572, 3.597, 18.142], [2.11, 3.454, 24.166], [5.891, 6.952, 22.767], [3.384, 5.2, 18.963], [3.198, 0.782, 17.82], [7.495, 5.24, 16.014], [6.281, 9.705, 10.796], [4.606, 8.798, 20.96], [9.328, 5.109, 17.145], [1.261, 4.539, 13.896], [9.962, 8.625, 20.8], [7.699, 6.476, 14.432], [2.171, 7.224, 15.852], [6.943, 8.428, 17.168], [7.33, 1.37, 20.247], [0.712, 5.391, 17.948], [4.27, 0.89, 14.382], [1.828, 2.702, 12.899]]}, "structure_after_r2SCAN": {"cell_angstrom": [10.5, 10.5, 30.0], "elements": "Si Si Si O Si O Si O O O O Si Si Si Si O O Si O Si Si O O Si O Si O O Si O O Si O Si O Si Si O Si Si Si O O O O O O O O Si O O O O Si O O O O O O O O O O O O O O O O O O Hf Hf O O O O O O O O O Hf O O O O O O O O Hf O O O Hf O Hf O O Hf O Hf Hf Hf O O O Hf O O Hf Hf O O Hf O O Hf Hf O O O Hf Hf O O Hf Hf O Hf O O O O Hf Hf O O Hf O O Hg O Cs O Hg O O Hg Cs Cs O O Cs Hg", "tags": "10111100011101110101110110100110100001000111000001010100100100000101011121111211211122212221211122121122112222222211222211212111121121211212122111111111111111", "positions_angstrom": [[2.948, 7.305, 11.421], [4.583, 10.281, 6.32], [5.371, 5.978, 11.141], [0.766, 0.348, 11.074], [10.309, 0.141, 13.814], [8.268, 4.113, 10.248], [7.96, 3.932, 8.706], [3.571, 0.845, 5.562], [2.392, 4.998, 7.824], [5.856, 3.775, 14.016], [5.945, 6.862, 9.891], [9.493, 8.021, 12.591], [2.43, 1.911, 6.079], [6.653, 3.846, 12.68], [4.646, 3.098, 10.701], [2.972, 0.394, 9.836], [4.439, 0.126, 7.923], [0.633, 5.673, 12.885], [9.932, 1.533, 7.578], [9.269, 3.902, 11.484], [9.866, 1.073, 11.241], [4.447, 7.021, 12.002], [4.771, 2.489, 9.1], [1.841, 9.904, 10.398], [4.573, 4.717, 10.531], [3.667, 1.329, 8.724], [3.055, 6.71, 9.922], [2.744, 3.464, 5.651], [8.448, 7.494, 6.877], [7.914, 8.11, 12.949], [6.065, 2.826, 11.504], [3.612, 7.319, 6.607], [1.862, 6.576, 12.318], [7.721, 10.218, 6.138], [0.664, 5.128, 5.958], [2.115, 6.365, 8.655], [6.062, 6.389, 8.345], [10.212, 2.636, 11.162], [2.249, 4.91, 6.199], [8.604, 1.15, 8.432], [9.87, 1.815, 5.974], [3.423, 2.478, 11.484], [0.942, 9.001, 9.382], [9.606, 7.893, 10.926], [9.361, 3.34, 5.637], [0.924, 1.578, 5.51], [7.606, 2.42, 8.247], [9.434, 7.773, 8.155], [8.337, 8.736, 5.836], [10.35, 7.789, 9.481], [4.711, 6.505, 7.485], [8.288, 3.671, 12.752], [7.852, 10.403, 7.751], [9.196, 0.721, 12.654], [9.651, 4.77, 6.38], [9.295, 4.494, 7.953], [0.64, 6.386, 9.294], [6.132, 10.405, 5.793], [3.072, 6.178, 5.551], [10.024, 6.719, 13.438], [4.128, 8.732, 6.021], [7.008, 7.414, 7.57], [8.808, 6.131, 6.046], [6.715, 4.896, 8.335], [2.352, 7.602, 7.616], [0.006, 9.146, 13.116], [8.712, 0.802, 5.395], [2.67, 8.902, 11.387], [2.51, 1.845, 7.706], [8.871, 0.743, 9.972], [6.537, 5.408, 12.083], [10.346, 5.069, 11.598], [8.376, 1.911, 24.197], [3.562, 7.087, 19.958], [8.774, 10.595, 20.058], [10.183, 8.316, 17.575], [9.649, 10.461, 15.245], [8.346, 3.662, 22.243], [9.529, 2.005, 20.63], [3.624, 2.833, 18.094], [0.691, 8.897, 24.271], [8.477, 0.394, 17.927], [9.648, 5.311, 20.464], [4.247, 5.364, 20.732], [4.5, 5.4, 22.727], [8.379, 8.904, 24.207], [8.343, 10.651, 22.251], [1.73, 7.544, 19.397], [5.62, 3.653, 22.431], [3.13, 1.904, 24.209], [8.349, 7.162, 22.241], [8.795, 3.235, 18.379], [0.376, 7.156, 22.442], [0.119, 2.474, 18.897], [7.077, 9.386, 20.116], [3.621, 4.392, 15.89], [3.132, 8.895, 24.197], [7.09, 7.153, 23.823], [0.915, 2.657, 17.075], [9.756, 5.408, 22.728], [1.193, 0.942, 13.748], [5.349, 7.262, 18.998], [7.084, 3.657, 23.823], [3.097, 7.133, 22.249], [6.938, 7.211, 20.169], [5.433, 10.652, 20.132], [9.756, 8.903, 22.74], [3.09, 10.656, 22.252], [3.091, 3.644, 22.243], [3.13, 5.391, 24.203], [9.756, 1.905, 22.735], [0.689, 1.906, 24.265], [0.686, 5.406, 24.261], [7.087, 10.655, 23.831], [3.512, 3.646, 20.037], [0.271, 0.482, 18.952], [0.368, 3.655, 22.445], [1.841, 10.651, 23.84], [5.94, 8.901, 24.255], [0.369, 10.653, 22.457], [6.949, 1.833, 17.902], [5.564, 3.936, 16.148], [5.935, 5.404, 24.252], [5.441, 0.432, 18.191], [8.376, 5.412, 24.194], [2.206, 4.236, 17.329], [-0.086, 10.149, 17.139], [1.59, 3.499, 19.649], [8.258, 6.965, 18.774], [1.839, 7.147, 23.834], [-0.208, 7.167, 19.333], [6.824, 5.279, 20.563], [4.499, 1.905, 22.733], [4.415, 1.903, 20.597], [5.937, 1.91, 24.256], [6.1, 2.044, 16.052], [1.874, 10.067, 16.637], [4.508, 8.899, 22.73], [8.13, 3.951, 20.235], [5.615, 10.654, 22.446], [6.293, 3.761, 17.982], [1.84, 3.651, 23.832], [5.622, 7.15, 22.432], [3.146, 5.404, 18.584], [2.943, 0.993, 17.553], [7.142, 5.425, 15.886], [6.308, 9.785, 10.963], [4.358, 8.978, 20.619], [9.027, 5.283, 16.917], [1.084, 4.604, 13.956], [9.708, 8.803, 20.501], [7.489, 6.63, 14.323], [2.206, 7.387, 16.076], [6.779, 8.668, 16.916], [7.08, 1.568, 19.966], [0.442, 5.512, 17.636], [4.237, 0.728, 14.338], [1.869, 2.86, 13.025]]}, "run_times": ["melt and quench of 2 cells with the learned potential PET-MAD, 64 runs (158 atoms): 2,548 to 8,130 s each on 4 vCPUs (AMD EPYC, Intel Xeon).", "r²SCAN relaxation, 119 runs (158 atoms): 164 to 1,508 s each on 16 vCPUs (AMD EPYC, Intel Xeon).", "HSE06 single point, 3 runs (158 atoms): 474 to 675 s each on 16 vCPUs (AMD EPYC)."]}